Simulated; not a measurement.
{"formula": "Ge3SiO8", "space_group": "P3_221", "property": "point defect", "of": {"defect": "interstitial Ge"}, "method": {"name": "HSE06 supercell at one k-point, with the atoms relaxed from where r²SCAN left them after a search in PBEsol, and corrected for its size, with r²SCAN's changes of energy in a larger supercell of 144 atoms", "program": "VASP 6.6.1, with our DFT code for the band gap and the permittivities, and pydefect 0.10.1 for the correction", "known_error": "This sort of defect wasn't checked systematically, but donors' levels deeper than 0.1 eV were 0.3 eV from measured ones on average, and anion vacancies' 0.5 eV; those tests had no larger supercell and no relaxation in the hybrid."}, "notes": ["Charges from +4 to 0 were calculated, in a supercell of 72 atoms whose images lie 9.9 Å apart. There, at one mean-value k-point, away from Γ, VASP relaxed 77 defect structures with PBEsol, and then, with r²SCAN, the best at each charge that the defect held. A relaxation stops, often at its first step in the second functional, once it is predicted to gain under 4 meV more in the first or 8 meV in the second, and that gain is counted. One that runs out of steps may have up to 50 meV left. The size correction (after Kumagai and Oba) uses a static permittivity of 5.5 to 5.7 by axis.", "Each charge's spin was chosen at a k-point that splits degenerate levels, and in PBEsol unless another came close there, so a higher one may be the true one. Only its likeliest places were calculated, so a lower one may have been missed. Only the nearest neighbours are listed, so longer bonds may be left out.", "The remaining notes are on the crystal's structure and ground state.", "The gap in r²SCAN is typically 20 to 30% too narrow, by our tests."], "caution": "Some of these results are doubtful; see the notes after them.", "values": {"host_band_gap_eV": 5.94, "stable_charges": [4, 2, 0], "further_charges_may_be_stable": true, "transition_levels": [{"charges": "+4/+2", "above_valence_band_eV": 1.05, "below_conduction_band_eV": 4.89}, {"charges": "+2/0", "above_valence_band_eV": 3.31, "below_conduction_band_eV": 2.63}]}, "structure": {"cell": {"a": 9.944, "c": 5.6}, "sites": [["Ge", "3a", 0.2703, 0, "2/3"], ["Ge", "6c", 0.2274, 0.73, 0.0142], ["Si", "3a", 0.7774, 0, "2/3"], ["O", "6c", 0.0523, 0.7101, 0.109], ["O", "6c", 0.0579, 0.1987, 0.0944], ["O", "6c", 0.1476, 0.4494, 0.4339], ["O", "6c", 0.1943, 0.5485, 0.9233]], "relaxed_in": "r²SCAN", "starting_structure": "an ordered model of a disordered alloy, made by putting other elements into a structure from the Materials Project or the Crystallography Open Database and relaxing it with the learned potential PET-OMat"}, "ground_state": {"method": "r²SCAN", "program": "our DFT code", "energy_above_hull_meV_per_atom": 51, "magnetic_order": "none"}, "notes_on_the_results": {"notes": ["VASP then relaxed the perfect cell and five of the defect's structures in HSE06, on the same lattice. The perfect cell's atoms moved by up to 0.02 Å, which gained 0.06 eV, and the defect's structures were given the same moves beforehand. The valence-band top is the perfect cell's highest level, moved by r²SCAN's step from its k-point to the true top. The gap of 5.94 eV is HSE06's by our DFT code on r²SCAN's structure, plus the 0.09 eV by which relaxing widened it at the cell's k-point.", "With r²SCAN, VASP also relaxed the states that are stable or nearly so in a larger supercell, of 144 atoms whose images lie 11.4 Å apart, and corrected them likewise. That changed their energies by +0.39 eV at +4, +0.20 eV at +3, +0.06 eV at +2, +0.02 eV at +1 and +0.07 eV at 0. HSE06 wasn't run in that cell, and its energies at those charges are given the same changes. A still larger cell might move a level by up to as much again, either way.", "As the Fermi level rises through the gap, the defect's charge goes from +4 to +2, then 0. (+4/+2) lies 1.05 eV above the valence-band top and 4.89 eV below the conduction-band bottom. It takes more than one electron at once, but there the charge +3 lies 0.03 eV higher, so near that a negative U isn't shown. (+2/0) lies 3.31 eV above the valence-band top and 2.63 eV below the conduction-band bottom. It takes more than one electron at once (negative U), and there the charge +1 lies 0.15 eV higher. No negative state was found to be stable in the gap.", "Counting from the valence-band top, the study from r²SCAN's energies, in HSE06's gap of 5.85 eV on r²SCAN's structure, has (+4/+3) at 0.98 eV; (+3/+2) at 1.08 eV; (+2/0) at 3.24 eV.", "At a charge of +2, it has 6 O at 2.23 to 2.54 Å. At a charge of 0, it has 3 O at 1.79 to 2.01 Å, and one Ge atom has moved 1.7 Å away from it. At a charge of +4, it has 5 O at 1.77 to 1.98 Å, and one Ge atom has moved 1.3 Å away from it.", "The defect's own relaxation in HSE06 gained 0.05 eV at +4, 0.04 eV at +3, 0.02 eV at +2, 0.03 eV at +1 and 0.03 eV at 0.", "The following capture's numbers are only for information, and aren't settled, since one of its two states isn't counted as stable. At a charge of 0 the defect can capture a hole from the valence-band top, which frees 3.17 eV. The atoms then move, by 7.0 amu^½ Å in mass-weighted distance, and give 1.11 eV to phonons, so the emission peaks at 2.06 eV. Of that relaxation, 0.36 eV is the correction for the cell's size, mostly for the ions' polarisation beyond it. The motion and its forces are only those within the cell. By the forces that set off that motion, the phonons' mean energy is 59 meV, and so the Huang–Rhys factor is 19. That makes the band 0.60 eV wide at half its height in the cold, and 0.67 eV at 300 K. The two states' parabolas cross 0.95 eV up, which is the classical barrier to capture without light. Any error in HSE06's gap passes into these energies. This capture is at the level (+1/0), 3.17 eV above the valence-band top and 2.77 eV below the conduction-band bottom. That isn't among the levels above, since the state at a charge of +1 misses being stable by 0.15 eV where it comes nearest. In that state, with one unpaired electron and 48% of the atoms' spin on one Ge, it has 3 O at 1.86 to 2.11 Å, and one Ge atom has moved 1.5 Å away from it.", "At a charge of +2 and 0 at least one starting structure didn't settle, or rearranged the whole cell, and is left out. No run was made at a negative charge, since the search stops where PBEsol shows no level of the defect's own for more electrons, so such a state isn't ruled out.", "HSE06 often makes so wide a gap too narrow, by a few tenths of an eV or, in the widest, by over 2 eV, so levels may lie further from one edge or both than is given, and one just inside the true gap may be missed."]}, "run_times": {"this_property": ["Our DFT code, r²SCAN single point (36 atoms, 36 k-points): 34 s on 4 vCPUs (Intel Xeon 6975P-C).", "Our DFT code, HSE06 single point with band energies (36 atoms, 16 k-points, bands at 2 k-points): 92 s on 16 vCPUs (AMD EPYC).", "Our DFT code, r²SCAN single point with band energies (36 atoms, 36 k-points, bands at 4 k-points): 26 s on 4 vCPUs (AMD EPYC).", "Our DFT code, r²SCAN DFPT Γ-point phonons, permittivity and Born charges with their ground state (36 atoms, 36 k-points, further k-points of its own for the field's response): 3.3 min on 16 vCPUs (AMD EPYC).", "pydefect, finite-size charge corrections, 68 runs: 1 to 5 s each on 4 vCPUs, summing to 2.9 min.", "Its runs, timed or not, include those on the perfect crystal, and the semilocal search for the defect's structures."]}}